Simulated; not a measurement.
{"formula": "Pd2HfGa", "space_group": "P6_3/mmc", "property": "Bader charges", "method": {"name": "r²SCAN, with Bader's analysis of the density", "program": "our DFT code", "known_error": "In our tests on over 100 crystals, our DFT code's and VASP's mean charges of an element differed by 0.01 e in the median, and by about 0.3 e at most, in perchlorates, where our DFT code's match a calculation with all the electrons."}, "notes": ["A Bader charge is not an oxidation state: in a salt it's usually smaller, and in an alloy it also counts how the atoms share the space.", "Our own script averages the atoms' charges, and gives any maximum of the density on a bond between two like atoms of a non-metal or metalloid to those atoms.", "Electrons between the atoms, as in an electride, count as an atom's unless the density has a maximum there.", "The values leave out spin–orbit coupling."], "caution": "The crystal's structure or ground state is in some doubt; see the notes after the results.", "values": {"mean_charges_e": {"Pd": -1.08, "Hf": 1.84, "Ga": 0.31}, "mean_basin_volumes_Å3": {"Pd": 19.4, "Hf": 14.0, "Ga": 14.4}}, "structure": {"cell": {"a": 4.273, "c": 8.505}, "sites": [["Pd", "4f", "1/3", "2/3", 0.5871], ["Hf", "2c", "1/3", "2/3", 0.25], ["Ga", "2a", 0, 0, 0]], "relaxed_in": "r²SCAN", "starting_structure": "a calculated one from the Alexandria database"}, "ground_state": {"method": "r²SCAN", "program": "our DFT code", "energy_above_hull_meV_per_atom": 15, "magnetic_order": "none"}, "notes_on_the_results": {"notes": ["The remaining notes are on the crystal's structure and ground state.", "Learned potentials relaxed some other structures of this formula and put them higher, and DFT didn't calculate them, so one may still be lower."]}, "run_times": {"this_property": ["Our DFT code, r²SCAN single point with Bader charges (8 atoms, 864 k-points): 25 s on 4 vCPUs (AMD EPYC)."]}}